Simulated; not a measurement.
{"formula": "BaCa2V2O8", "space_group": "R-3m", "property": "Bader charges", "method": {"name": "r²SCAN, with Bader's analysis of the density", "program": "our DFT code", "known_error": "In our tests on over 100 crystals, our DFT code's and VASP's mean charges of an element differed by 0.01 e in the median, and by about 0.3 e at most, in perchlorates, where our DFT code's match a calculation with all the electrons."}, "notes": ["A Bader charge is not an oxidation state: in a salt it's usually smaller, and in an alloy it also counts how the atoms share the space.", "Our own script averages the atoms' charges, and gives any maximum of the density on a bond between two like atoms of a non-metal or metalloid to those atoms.", "The remaining notes are on the crystal's structure and ground state.", "In our tests on thirteen oxides of pentavalent V, the gap in r²SCAN was from 13% narrower than the measured one to 30% wider, and more often wider."], "structure": {"cell": {"a": 5.562, "c": 19.699}, "sites": [["Ba", "3a", 0, 0, 0], ["Ca", "6c", 0, 0, 0.2007], ["V", "6c", 0, 0, 0.4095], ["O", "6c", 0, 0, 0.3222], ["O", "18h", 0.1677, 0.8323, 0.107]], "relaxed_in": "r²SCAN", "starting_structure": "a calculated one from the Open Quantum Materials Database"}, "values": {"mean_charges_e": {"Ba": 1.62, "Ca": 1.66, "V": 2.23, "O": -1.17}, "mean_basin_volumes_Å3": {"Ba": 21.8, "Ca": 12.4, "V": 7.2, "O": 14.4}}, "ground_state": {"method": "r²SCAN", "program": "our DFT code", "energy_above_hull_meV_per_atom": 39, "magnetic_order": "none"}, "notes_on_the_results": {"notes": ["The remaining notes are on the crystal's structure and ground state.", "The crystal lies 39 meV per atom above another structure of this formula, one from OQMD in space group R-3."]}, "run_times": {"this_property": ["Our DFT code, r²SCAN single point with Bader charges (13 atoms, 245 k-points): 14 s on 4 vCPUs (AMD EPYC)."]}}